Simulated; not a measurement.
{"formula": "LuHCl", "space_group": "R-3m", "property": "relaxed structure and formation energy", "method": {"name": "r²SCAN+rVV10", "program": "dft", "known_error": "On layered crystals in our tests, it missed measured formation enthalpies by 0.08 eV per atom and volumes by 1.9% on average. Its competing phases and elements may have used any of our builds. Put on one zero, their energies agreed within 0.13 meV per atom in nine of ten, but about one magnetic run in fifty ended in another state."}, "notes": ["A learned potential took the relaxation's first steps, and DFT finished it. No distortion of lower symmetry was looked for, except any that an order of spins or orbitals brings, so the crystal may be unstable against one.", "The hull is built from a list of measured and predicted phases of these elements, in the same method. Most of those were relaxed by a learned potential and then loosely by DFT, which in a few left the potential's cell as it was.", "The states at the Fermi level are averaged over about 0.1 eV.", "The formation energy leaves out zero-point energy, which matters with so much hydrogen.", "The formation energy is relative to hcp Lu (ferromagnetic in r²SCAN+rVV10, unlike the real metal; the moments lower that metal by about 25 meV per Lu atom), H₂ molecules and Cl₂ molecules.", "Our list of phases has no other structure of this formula, so none was compared."], "structure": {"cell": {"a": 3.61, "c": 26.827}, "sites": [["Lu", "6c", 0, 0, 0.1182], ["H", "6c", 0, 0, 0.1969], ["Cl", "6c", 0, 0, 0.3891]], "relaxed_in": "r²SCAN+rVV10", "before_relaxation": {"source": "a calculated one from the Materials Project", "space_group": "R-3m", "cell": {"a": 3.625, "c": 27.524}, "sites": [["Lu", "6c", 0, 0, 0.1198], ["H", "6c", 0, 0, 0.1962], ["Cl", "6c", 0, 0, 0.3925]]}}, "values": {"formation_energy_eV_per_atom": -1.617, "energy_above_hull_meV_per_atom": 0, "cohesive_energy_eV_per_atom": 4.36, "band_gap_eV": 0.0, "states_at_fermi_level_per_eV_per_atom": 0.14, "unenhanced_sommerfeld_coefficient_mJ_per_K2_per_mol_of_atoms": 0.33, "density_g_per_cm3": 6.96, "volume_Å3_per_atom": 16.82, "magnetic_order": "none", "dimensions_of_bonding": 2, "is_polar": false, "nearest_neighbours_Å": {"Lu–H": 2.11, "Lu–Cl": 2.67}, "neighbours": {"Lu": "4 H (1 at 2.11 and 3 at 2.14 Å) and 3 Cl at 2.67 Å", "H": "4 Lu (1 at 2.11 and 3 at 2.14 Å)", "Cl": "3 Lu at 2.67 Å"}, "shortest_distances_of_other_pairs_Å": {"Lu–Lu": 3.33}, "lowest_mixture_of_other_formulas": [{"formula": "LuH2", "space_group": "Fm-3m", "share_of_atoms": 0.5, "formation_energy_eV_per_atom": -0.786, "structure_is_from": "the Materials Project"}, {"formula": "Lu2Cl3", "space_group": "C2/m", "share_of_atoms": 0.278, "formation_energy_eV_per_atom": -2.114, "structure_is_by_analogy": true}, {"formula": "LuCl3", "space_group": "R-3", "share_of_atoms": 0.222, "formation_energy_eV_per_atom": -2.621, "structure_is_by_analogy": true}], "energy_above_that_mixture_meV_per_atom": -54}, "notes_on_the_results": {"notes": ["Through its 4 H and 3 Cl, Lu shares edges with 9 Lu.", "The strongest bonds, judged by their lengths, form layers, and the shortest contact between those is Cl–Cl at 3.65 Å.", "The relaxed crystal is itself among the listed phases, one from the Materials Project, and the Materials Project or the COD lists a sample in its space group.", "No lower state came from starting with parallel spins.", "It has no gap, as the valence and conduction bands overlap, by at least 0.63 eV."]}, "run_times": {"relaxation_and_ground_state": ["r²SCAN+rVV10 single point, 4 runs (6 atoms): from 6 s (100 k-points, spin-polarised) to 9 s (432 k-points, spin-polarised, light settings) on 4 vCPUs (AMD EPYC), summing to 29 s.", "r²SCAN+rVV10 relaxation, 2 runs (6 atoms): 8 s (432 k-points, 7 steps) and 10 s (1,024 k-points, 6 steps) on 16 vCPUs (AMD EPYC).", "r²SCAN+rVV10 single point with band energies, 2 runs (6 atoms, 578 k-points): 6 s (bands at 267 k-points) and 11 s (bands at 776 k-points) on 16 vCPUs.", "r²SCAN+rVV10 single point with band energies (6 atoms, 578 k-points, bands at 18 k-points): 8 s on 4 vCPUs (AMD EPYC).", "Together these used 12 vCPU-minutes."]}}